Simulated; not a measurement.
{"formula": "LaAgSi", "space_group": "P6_3mc", "property": "relaxed structure and formation energy", "method": {"name": "r²SCAN", "program": "dft", "known_error": "On alloys and other crystals with few anions or none in our tests, it missed measured formation enthalpies by 0.05 eV per atom and volumes by 1.5% on average. Its competing phases and elements may have used one too. Put on one zero, their energies agreed within 0.13 meV per atom in nine of ten, but about one magnetic run in fifty ended in another state."}, "notes": ["The hull is built from a list of measured and predicted phases of these elements, in the same method. Most of those were relaxed by a learned potential and then loosely by DFT, which in a few left the potential's cell as it was.", "In our tests the cohesive energies of 22 transition metals missed by 0.4 eV per atom on average, and a compound carries its elements' errors in proportion.", "The states at the Fermi level are averaged over about 0.1 eV.", "The formation energy is relative to double hcp La, fcc Ag and diamond Si."], "values": {"formation_energy_eV_per_atom": -0.622, "energy_above_hull_meV_per_atom": 0, "cohesive_energy_eV_per_atom": 4.45, "band_gap_eV": 0.0, "states_at_fermi_level_per_eV_per_atom": 0.15, "unenhanced_sommerfeld_coefficient_mJ_per_K2_per_mol_of_atoms": 0.35, "density_g_per_cm3": 6.43, "volume_Å3_per_atom": 23.67, "magnetic_order": "none", "dimensions_of_bonding": 3, "is_polar": true, "nearest_neighbours_Å": {"Ag–Si": 2.58, "La–Si": 3.27}, "neighbours": {"La": "6 Si (3 at 3.27 and 3 at 3.32 Å) and 6 Ag (3 at 3.29 and 3 at 3.30 Å)", "Ag": "3 Si at 2.58 Å and 6 La (3 at 3.29 and 3 at 3.30 Å)", "Si": "3 Ag at 2.58 Å and 6 La (3 at 3.27 and 3 at 3.32 Å)"}, "lowest_mixture_of_other_formulas": [{"formula": "La3Ag2Si4", "space_group": "C2/m", "share_of_atoms": 0.75, "formation_energy_eV_per_atom": -0.699, "structure_is_from": "Alexandria"}, {"formula": "LaAg2", "space_group": "Imma", "share_of_atoms": 0.25, "formation_energy_eV_per_atom": -0.3, "structure_is_from": "the Materials Project"}], "energy_above_that_mixture_meV_per_atom": -23}, "structure": {"cell": {"a": 4.471, "c": 8.203}, "sites": [["La", "2a", 0, 0, 0], ["Ag", "2b", "1/3", "2/3", 0.2485], ["Si", "2b", "1/3", "2/3", 0.7554]], "relaxed_in": "r²SCAN", "before_relaxation": {"source": "a calculated one from the Open Quantum Materials Database", "space_group": "P6_3mc", "cell": {"a": 4.494, "c": 8.047}, "sites": [["La", "2a", 0, 0, 0], ["Ag", "2b", "1/3", "2/3", 0.2429], ["Si", "2b", "1/3", "2/3", 0.7731]]}}, "notes_on_the_results": {"notes": ["DFT reaches this structure both by itself and after a learned potential has taken the relaxation's first steps. No distortion of lower symmetry was looked for, except any that an order of spins or orbitals brings, so the crystal may be unstable against one.", "Another structure of this formula, one built by analogy with a form of NdAgSi, in space group P6_3/mmc, is level with the crystal, and has nearly the same volume.", "No lower state came from starting with parallel spins.", "Its electrons could fill whole bands, but these overlap the next by at least 0.74 eV."]}, "run_times": {"relaxation_and_ground_state": ["The learned potential PET-MAD, first guess at the structure, which DFT may not use (6 atoms): 17 s on 4 vCPUs (AMD EPYC).", "r²SCAN single point, 5 runs (6 atoms): from 11 s (75 k-points, spin-polarised) to 18 s (320 k-points, spin-polarised, light settings) on 4 vCPUs (AMD EPYC), summing to 65 s.", "r²SCAN relaxation, 3 runs (6 atoms): from 13 s (405 k-points, 3 steps) to 17 s (405 k-points, 5 steps) on 4 vCPUs (AMD EPYC), summing to 44 s.", "r²SCAN relaxation (6 atoms, 726 k-points, 8 steps): 20 s on 16 vCPUs (AMD EPYC).", "r²SCAN single point with band energies (6 atoms, 405 k-points, bands at 147 k-points): 22 s on 4 vCPUs (AMD EPYC).", "Together these used 15 vCPU-minutes."]}}